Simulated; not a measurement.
{"guest": "Cl", "face": "NiSi₂(111)", "about": "Cl on the face and between the atoms under it. That bears on whether it gathers at the face of a growing film of NiSi2, or is buried in it. The face was cut from the crystal with a = 5.44 Å, with Si outermost.", "coverage": "1 Cl atom in the cell, or 2.0 on each nm²", "method": "Plane-wave PAW DFT in VASP 6.6.1, with its usual datasets at 450 eV. rev-vdW-DF2 made the structures, from the proposals of the learned potential PET-MAD. RPBE, BEEF-vdW and r²SCAN+rVV10 are single points on those, with all lengths scaled to each one's own lattice. The face is an ideal one, in a small cell with no other defect, and energies are electronic unless they say otherwise. The slab is Ni16Si32, 10.9 Å thick with its lowest 16 atoms held, in a cell of 0.51 nm² by 24.5 Å. Its k-mesh is 3×3 for structures and 5×5 for energies, which are extrapolated from a Gaussian smearing of 0.2 eV, and have a dipole correction. The slab's runs have no spin, and each state was tested for a magnet from one start in rev-vdW-DF2. Against rev-vdW-DF2's, lengths are +0.8% in RPBE, +0.3% in BEEF-vdW, -1.0% in r²SCAN+rVV10. A depth is measured from the surface that a ball of radius 4 Å traces as it rolls over the film's nuclei. An atom is on the face where that is negative, shallow down to 2.58 Å, and deep from there to 5.16 Å.", "search": "PET-MAD relaxed 77 starts of the atom, on the face and under it, and found 7 minima that leave the other atoms on their sites. DFT relaxed the lowest few of each zone. A zone's state is the lowest that ended there. Any structure in which whole planes of the film had slid was set aside, even if lower, since these values are for the unfaulted film. PET-MAD then tried 36 bands between near minima, and 48 pushes of the atom. A top is the highest saddle that DFT converged on the lowest route that was found between two states, and was followed down on both sides. A route may begin at any site on the face whose depth is less than −0.8 Å, since moves along the face are taken to be easier. A lower state or route may exist, and a hop this near the face needn't have the bulk's barrier. Last, as a test, each buried state with a film atom over 0.6 Å off its clean site was shaken at random, by about 0.08 Å an atom, and relaxed again. One such shake can miss an unstable state.", "known_errors": ["Our check against measurements, mostly quoted ones, had only lone atoms in pure metals, with no halogen and only two on a lattice site. It added the interstitials' zero-point energies. For the deepest H's energy against the enthalpy of solution in the bulk, in 14 cases (H), rev-vdW-DF2 was off by a mean 0.11 eV (24% of their mean size), and by 21% in the changes between them, which met our mark. The first figure is 42% in RPBE, 52% in BEEF-vdW and 23% in r²SCAN+rVV10. For the face's state against the deepest, beside the enthalpy of segregation, in 15 cases (C, S, Si and H), rev-vdW-DF2 was off by a mean 0.29 eV (23% of their mean size), and by 56% in the changes between them, which missed our mark. The first figure is 25% in RPBE, 25% in BEEF-vdW and 30% in r²SCAN+rVV10. Those on a lattice site were off by 0.70 eV (50%) and 0.75 eV (79%), against measurements that we had marked beforehand as weak.", "For the barriers against measured ones, most of which are of diffusion in the bulk and were set beside the inner hop's, in 15 cases (C, H, N and O), rev-vdW-DF2 was off by a mean 0.24 eV (18% of their mean size), and by 34% in the changes between them, which missed our mark. The first figure is 17% in RPBE, 19% in BEEF-vdW and 19% in r²SCAN+rVV10.", "In random samples, the differences between a case's states and tops moved by a mean 0.01 eV (1% of their mean size) and at most 0.10 eV, in 174 cases, with two more k-points each way in rev-vdW-DF2. Lone atoms' formation energies then moved by a mean 0.01 eV (1% of their mean size) and at most 0.14 eV, in 171 cases. The Bader charges' grid wasn't tested.", "Our DFT code, a second code with its own datasets, differed on the energies between states and tops by a mean 0.02 eV (1% of their mean size) and at most 0.14 eV, in 122 cases, and in r²SCAN+rVV10 by a mean 0.02 eV (1% of their mean size) and at most 0.15 eV, in 122 cases. It didn't repeat the formation energies.", "On lattice sites, a larger slab moved those differences in rev-vdW-DF2 by a mean 0.11 eV (13% of their mean size) and at most 0.53 eV, in 18 cases, and the formation energies by a mean 0.09 eV (5% of their mean size) and at most 0.59 eV, in 20 cases.", "Between the atoms, a larger slab moved those differences in rev-vdW-DF2 by a mean 0.08 eV (4% of their mean size) and at most 0.37 eV, in 9 cases, and the formation energies by a mean 0.05 eV (4% of their mean size) and at most 0.20 eV, in 9 cases.", "With three times the starts, on the same potential, 1 of 119 states and 1 of 15 tops were new or over 0.05 eV lower."], "states": {"on the face": {"formation_energy_eV": {"from": "HCl less ½ H2, in the gas", "rev-vdW-DF2": -1.29, "RPBE": -0.97, "BEEF-vdW": -1.25, "r²SCAN+rVV10": -1.41, "range": "0.44 eV, 36% of their mean size", "signs": "agree"}, "in_rev-vdW-DF2": {"depth_Å": -2.09, "height_over_the_clean_face's_outermost_atoms_Å": 2.12, "nearest_neighbours_Å": {"Si": [2.09]}, "bader_charge_e": -0.71, "largest_move_of_a_film_atom_Å": 0.03, "strain_energy_of_the_film_without_its_guests_on_the_structures_mesh_eV": 0.03, "wavenumbers_cm-1": "60 80 317", "it_and_its_neighbours_Å": "Cl 0.00 0.00 2.12; Si 0.00 0.00 0.03"}}, "shallow": {"formation_energy_eV": {"from": "HCl less ½ H2, in the gas", "rev-vdW-DF2": 4.39, "RPBE": 4.98, "BEEF-vdW": 4.69, "r²SCAN+rVV10": 5.25, "range": "0.86 eV, 18% of their mean size", "signs": "agree"}, "energy_over_that_on_the_face_eV": {"rev-vdW-DF2": 5.68, "RPBE": 5.95, "BEEF-vdW": 5.93, "r²SCAN+rVV10": 6.65, "range": "0.97 eV, 16% of their mean size", "signs": "agree"}, "in_rev-vdW-DF2": {"depth_Å": 2.12, "height_over_the_clean_face's_outermost_atoms_Å": -2.25, "nearest_neighbours_Å": {"Ni": [2.13], "Si": [2.15, 2.27]}, "bader_charge_e": -0.84, "largest_move_of_a_film_atom_Å": 1.29, "strain_energy_of_the_film_without_its_guests_on_the_structures_mesh_eV": 3.64, "wavenumbers_cm-1": "182 307 359", "it_and_its_neighbours_Å": "Cl 0.00 0.00 -2.25; Ni -1.18 0.13 -4.02; Si 1.51 -1.49 -2.55; Si -0.89 -0.10 -0.16"}}, "deep": {"formation_energy_eV": {"from": "HCl less ½ H2, in the gas", "rev-vdW-DF2": 5.09, "RPBE": 5.67, "BEEF-vdW": 5.39, "r²SCAN+rVV10": 6.15, "range": "1.06 eV, 19% of their mean size", "signs": "agree"}, "energy_over_that_on_the_face_eV": {"rev-vdW-DF2": 6.39, "RPBE": 6.65, "BEEF-vdW": 6.64, "r²SCAN+rVV10": 7.56, "range": "1.17 eV, 17% of their mean size", "signs": "agree"}, "in_rev-vdW-DF2": {"depth_Å": 4.63, "height_over_the_clean_face's_outermost_atoms_Å": -4.8, "nearest_neighbours_Å": {"Ni": [2.11], "Si": [2.17, 2.19]}, "bader_charge_e": -0.89, "largest_move_of_a_film_atom_Å": 0.76, "strain_energy_of_the_film_without_its_guests_on_the_structures_mesh_eV": 4.04, "wavenumbers_cm-1": "201 301 369", "it_and_its_neighbours_Å": "Cl 0.00 0.00 -4.80; Ni -0.82 -1.09 -3.19; Si -0.40 -1.11 -6.63; Si 2.14 0.44 -4.72"}}}, "barriers": {"rates": "By transition-state theory for one atom, at kT/h over the highest in free energy of the top and the two states, with no tunnelling or count of equivalent paths. Only that atom vibrates, harmonically and as in rev-vdW-DF2, with modes under 50 cm⁻¹ raised to that. At a top it has the two modes across its own motion.", "°C": [200, 300, 400], "from the face to the shallow state": {"route": "PET-MAD's route has 3 saddles, of which DFT tried the highest 1. DFT tried the tops of 2 routes.", "inward": {"barrier_eV": {"rev-vdW-DF2": 5.69, "RPBE": 5.97, "BEEF-vdW": 5.94, "r²SCAN+rVV10": 6.69, "range": "1.00 eV, 16% of their mean size"}, "rev-vdW-DF2_zero_point_change_to_the_top_eV": 0.01, "rev-vdW-DF2_prefactor_at_300_°C_per_s": "6.8e+11", "log10_rate_constant_per_s": {"rev-vdW-DF2": [-48.9, -38.3, -30.8], "RPBE": [-51.8, -40.7, -32.9], "BEEF-vdW": [-51.5, -40.5, -32.7], "r²SCAN+rVV10": [-59.4, -47.0, -38.3], "range": [10.5, 8.7, 7.5]}}, "outward": {"no_single_barrier_or_rate": "On PET-MAD the route passes a minimum 4.6 eV under this state, at a depth of -2.1 Å, from which it has to climb 0.3 eV. If it is that deep, it would hold the atom, and the top's height wouldn't give the time that this way takes.", "top_over_this_state_eV": {"rev-vdW-DF2": 0.01, "RPBE": 0.02, "BEEF-vdW": 0.01, "r²SCAN+rVV10": 0.03, "range": "0.02 eV, of values near zero"}}, "top_in_rev-vdW-DF2": {"depth_Å": 2.13, "height_over_the_clean_face's_outermost_atoms_Å": -2.22, "nearest_neighbours_Å": {"Ni": [2.15], "Si": [2.15, 2.3]}, "bader_charge_e": -0.82, "largest_move_of_a_film_atom_Å": 1.38, "strain_energy_of_the_film_without_its_guests_on_the_structures_mesh_eV": 3.69, "wavenumbers_cm-1": "223 337", "it_and_its_neighbours_Å": "Cl 0.00 0.00 -2.22; Ni -1.18 0.11 -4.00; Si 1.48 -1.51 -2.57; Si -0.84 -0.13 -0.08"}, "minima_on_its_two_sides_in_rev-vdW-DF2": {"outer": {"is": "with one of the film's atoms moved by over 1.5 Å", "depth_Å": 1.97, "eV_against_the_top_on_the_structures_mesh": -0.2}, "inner": {"is": "shallow", "depth_Å": 2.12, "eV_against_the_top_on_the_structures_mesh": 0.0}}}, "from the shallow state to the deep state": {"route": "PET-MAD's route has 3 saddles, of which DFT tried the highest 3.", "inward": {"barrier_eV": {"rev-vdW-DF2": 1.02, "RPBE": 1.01, "BEEF-vdW": 1.0, "r²SCAN+rVV10": 1.29, "range": "0.29 eV, 27% of their mean size"}, "rev-vdW-DF2_zero_point_change_to_the_top_eV": -0.02, "rev-vdW-DF2_prefactor_at_300_°C_per_s": "5.1e+12", "log10_rate_constant_per_s": {"rev-vdW-DF2": [2.0, 3.9, 5.2], "RPBE": [2.1, 4.0, 5.3], "BEEF-vdW": [2.2, 4.0, 5.4], "r²SCAN+rVV10": [-0.9, 1.5, 3.2], "range": [3.1, 2.5, 2.2]}}, "outward": {"barrier_eV": {"rev-vdW-DF2": 0.31, "RPBE": 0.31, "BEEF-vdW": 0.29, "r²SCAN+rVV10": 0.39, "range": "0.10 eV, 31% of their mean size"}, "rev-vdW-DF2_zero_point_change_to_the_top_eV": -0.02, "rev-vdW-DF2_prefactor_at_300_°C_per_s": "5.6e+12", "log10_rate_constant_per_s": {"rev-vdW-DF2": [9.6, 10.1, 10.6], "RPBE": [9.6, 10.2, 10.6], "BEEF-vdW": [9.8, 10.3, 10.7], "r²SCAN+rVV10": [8.8, 9.5, 10.0], "range": [1.0, 0.8, 0.7]}}, "top_in_rev-vdW-DF2": {"depth_Å": 2.71, "height_over_the_clean_face's_outermost_atoms_Å": -2.87, "nearest_neighbours_Å": {"Si": [2.14, 2.31], "Ni": [2.16]}, "bader_charge_e": -0.89, "largest_move_of_a_film_atom_Å": 1.03, "strain_energy_of_the_film_without_its_guests_on_the_structures_mesh_eV": 4.06, "wavenumbers_cm-1": "250 351", "it_and_its_neighbours_Å": "Cl 0.00 0.00 -2.87; Si -1.24 -1.70 -2.52; Ni 1.94 -0.14 -3.82; Si -0.83 1.14 -4.70"}, "minima_on_its_two_sides_in_rev-vdW-DF2": {"outer": {"is": "shallow", "depth_Å": 2.13, "eV_against_the_top_on_the_structures_mesh": -1.04}, "inner": {"is": "deep", "depth_Å": 3.01, "eV_against_the_top_on_the_structures_mesh": -0.17}}}}, "doubts": ["Some of these results are doubtful; see the notes after them."], "notes_on_the_results": {"doubts": ["The shallow state has one of the film's atoms 1.3 Å off its site, so its energy includes that rearrangement.", "The shallow state isn't the lowest that was found. A structure with one of the film's atoms moved by over 1.5 Å lies 1.48 eV lower, in rev-vdW-DF2 on the structures' mesh, and such structures weren't sought for themselves.", "The deep state has a whole plane of the film shifted sideways by 0.3 Å, so its energy may depend on the slab's size.", "The top before the shallow state may be too high, as another route couldn't be settled in DFT. Its highest saddle lay under one of the two states.", "The top before the shallow state is mainly a motion of other atoms than the one that goes in, so its prefactors are rough.", "The top before the deep state has a whole plane of the film shifted sideways by 0.4 Å, so its energy may depend on the slab's size."]}, "run_times": ["rev-vdW-DF2 single points on a crystal at several volumes in VASP (3 atoms): 471 s on 16 vCPUs (AMD EPYC).", "RPBE single points on a crystal at several volumes in VASP (3 atoms): 51 s on 16 vCPUs (AMD EPYC).", "BEEF-vdW single points on a crystal at several volumes in VASP (3 atoms): 430 s on 16 vCPUs (AMD EPYC).", "r²SCAN+rVV10 single points on a crystal at several volumes in VASP (3 atoms): 172 s on 16 vCPUs (AMD EPYC).", "a search with the learned potential PET-MAD, 6 runs (48 to 49 atoms): 23 to 2,335 s each on 16 vCPUs (AMD EPYC, Intel Xeon).", "rev-vdW-DF2 relaxation of a slab in VASP, with the learned potential PET-MAD choosing the steps, 12 runs (48 to 49 atoms): 195 to 822 s each on 16 vCPUs (AMD EPYC, Intel Xeon).", "rev-vdW-DF2 single point on a slab in VASP, with Bader's charges by critic2, 7 runs (48 to 49 atoms): 316 to 553 s each on 16 vCPUs (AMD EPYC).", "RPBE, BEEF-vdW and r²SCAN+rVV10 single points on a slab in VASP, 6 runs (48 to 49 atoms): 1,618 to 2,939 s each on 16 vCPUs (AMD EPYC, Intel Xeon).", "rev-vdW-DF2 test for spin in VASP (48 atoms): 600 s on 16 vCPUs (AMD EPYC).", "rev-vdW-DF2 test for spin, force constants of a guest, and single point without it in VASP, 5 runs (49 atoms): 844 to 1,323 s each on 16 vCPUs (AMD EPYC, Intel Xeon).", "rev-vdW-DF2 search for a saddle in VASP, with the learned potential PET-MAD choosing the steps, 5 runs (49 atoms): 399 to 977 s each on 16 vCPUs (AMD EPYC, Intel Xeon).", "rev-vdW-DF2 relaxations from a saddle's two sides in VASP, with the learned potential PET-MAD choosing the steps, 3 runs (49 atoms): 1,058 to 2,099 s each on 16 vCPUs (AMD EPYC).", "rev-vdW-DF2 band between two minima in VASP, with the learned potential PET-MAD choosing the steps (49 atoms): 5,913 s on 32 vCPUs (AMD EPYC).", "rev-vdW-DF2 relaxation of a molecule, and its single points in four functionals, in VASP, 2 runs (2 atoms): 132 to 182 s each on 16 vCPUs (AMD EPYC)."]}